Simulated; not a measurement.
{"formula": "La14MgBi", "space_group": "P4/mmm", "property": "relaxed structure and formation energy", "method": {"name": "r²SCAN", "program": "dft", "known_error": "On alloys and other crystals with few anions or none in our tests, it missed measured formation enthalpies by 0.05 eV per atom and volumes by 1.5% on average. Its competing phases and elements may have used any of our builds. Put on one zero, their energies agreed within 0.13 meV per atom in nine of ten, but about one magnetic run in fifty ended in another state."}, "notes": ["The values with spin–orbit coupling rest on a further run, with no atom moved and the spins started along c. All the others leave it out.", "The hull is built from a list of measured and predicted phases of these elements, in the same method. Most of those were relaxed by a learned potential and then loosely by DFT, which in a few left the potential's cell as it was.", "Without spin–orbit coupling, which lowers free atoms of Tl, Pb, Bi and Po, the cohesive energy is too high.", "The states at the Fermi level are averaged over about 0.1 eV.", "A label such as La1 counts that element's sites, in the structure's order.", "The formation energy is relative to double hcp La, hcp Mg and rhombohedral Bi.", "Our list of phases has no other structure of this formula, so none was compared."], "caution": "Some of these results are doubtful; see the notes after them.", "structure": {"cell": {"a": 7.365, "c": 10.506}, "sites": [["La", "1a", 0, 0, 0], ["La", "1c", 0.5, 0.5, 0], ["La", "2e", 0, 0.5, 0.5], ["La", "2f", 0, 0.5, 0], ["La", "8r", 0.2496, 0.2496, 0.2557], ["Mg", "1b", 0, 0, 0.5], ["Bi", "1d", 0.5, 0.5, 0.5]], "relaxed_in": "r²SCAN", "before_relaxation": {"source": "a calculated one from the Alexandria database", "space_group": "P4/mmm", "cell": {"a": 7.274, "c": 10.555}, "sites": [["La", "1a", 0, 0, 0], ["La", "1c", 0.5, 0.5, 0], ["La", "2e", 0, 0.5, 0.5], ["La", "2f", 0, 0.5, 0], ["La", "8r", 0.2509, 0.2509, 0.2549], ["Mg", "1b", 0, 0, 0.5], ["Bi", "1d", 0.5, 0.5, 0.5]]}}, "values": {"formation_energy_eV_per_atom": -0.16, "energy_above_hull_meV_per_atom": 32, "cohesive_energy_eV_per_atom": 3.85, "band_gap_eV": 0.0, "states_at_fermi_level_per_eV_per_atom": 0.97, "unenhanced_sommerfeld_coefficient_mJ_per_K2_per_mol_of_atoms": 2.29, "density_g_per_cm3": 6.35, "volume_Å3_per_atom": 35.62, "magnetic_order": "antiferromagnetic", "kind_of_order_is_decided_in_this_method": true, "net_moment_μB_per_formula_unit": 0.0, "formation_energy_with_spin_orbit_eV_per_atom": -0.154, "band_gap_with_spin_orbit_eV": 0.0, "states_at_fermi_level_with_spin_orbit_per_eV_per_atom": 0.97, "dimensions_of_bonding": 3, "is_polar": false, "nearest_neighbours_Å": {"La–Mg": 3.65, "La–Bi": 3.66, "La–La": 3.66}, "neighbours": {"La1, La2 and La4": "12 La at 3.68 to 3.74 Å [cuboctahedron]", "La3": "8 La at 3.66 Å, 2 Mg at 3.68 Å and 2 Bi at 3.68 Å [cuboctahedron]", "La5": "1 Mg at 3.65 Å, 10 La at 3.66 to 3.74 Å and 1 Bi at 3.66 Å [cuboctahedron]", "Mg": "12 La (8 at 3.65 and 4 at 3.68 Å) [cuboctahedron]", "Bi": "12 La (8 at 3.66 and 4 at 3.68 Å) [cuboctahedron]"}, "energy_above_that_mixture_meV_per_atom": 32}, "notes_on_the_results": {"notes": ["DFT reaches this structure both by itself and after a learned potential has taken the relaxation's first steps. No distortion of lower symmetry was looked for, except any that an order of spins or orbitals brings, so the crystal may be unstable against one.", "Only some starts reach its moments, and DFT often gives such a metal moments that the real one lacks, so this one's may not be real."]}, "run_times": {"relaxation_and_ground_state": ["The learned potential PET-MAD, first guess at the structure, which DFT may not use (16 atoms): 11 s on 4 vCPUs (AMD EPYC).", "r²SCAN single point, 15 runs (16 atoms): from 12 s (64 k-points, light settings) to 2.0 min (64 k-points, spin-polarised, light settings) on 4 vCPUs, summing to 18 min.", "r²SCAN single point, 61 runs (spin-polarised, light settings): from 22 s to 7.8 min (both of those: 16 atoms, 64 k-points) on 16 vCPUs, summing to 1.8 h.", "r²SCAN relaxation, 12 runs: from 16 s (16 atoms, 36 k-points, 2 steps) to 7.7 min (16 atoms, 72 k-points, spin-polarised, 6 steps) on 16 vCPUs, summing to 40 min.", "r²SCAN single point with band energies (32 atoms, 196 k-points, bands at 42 k-points, spin-polarised): 8.0 min on 16 vCPUs (Intel Xeon).", "r²SCAN single point with density of states (32 atoms, 16 k-points, 128-point k-mesh for the density of states, spin-polarised): 2.3 min on 16 vCPUs (Intel Xeon).", "r²SCAN+SOC single point with density of states (32 atoms, 16 k-points, 128-point k-mesh for the density of states): 7.7 min on 16 vCPUs (Intel Xeon).", "Together these used 46 vCPU-hours."]}}